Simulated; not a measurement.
{"formula": "La3Rh7Zn2", "space_group": "R-3m", "property": "orbital make-up of the electronic states", "method": {"name": "r²SCAN, with Löwdin's projections of the states", "program": "our DFT code", "known_error": "In our tests on 61 crystals, our DFT code and VASP agreed within 0.05 eV on a centre and 1 point on a share nine times in ten, but another choice of orbitals often changes a share by 10 to 60% of itself, and typically moves a centre by 0.1 eV, or by 0.3 for an early metal's d and 0.7 for a metal's p."}, "notes": ["Our DFT code projects the states on free atoms' orbitals, made orthogonal by Löwdin's method, and our own script averages over energy, so counts and shares are approximate.", "A shell's centre is the mean energy of the middle 80% of its filled states, over all its element's atoms, and its marks are the means around their 10% and 90% points. Its count includes its share of the bonds, so a formally empty shell has one too.", "In our tests against measurement (in arXiv:1505.05245 and arXiv:2007.11150), r²SCAN put the d states of Zn and Cd 1.6 to 3.2 eV too high.", "Energies are from the Fermi level, and states are counted down to −12 eV, or −17 for La 5d and Zn 3d. A shell may have gaps between its marks, so its centre is a mean and needn't be a level. Weight in a distant band can pull a mark far out, and the centre too.", "Densities of states are of both spins, and are converged to about 5%, except beside narrow peaks and in dips. Those at the Fermi level are averaged over about 0.1 eV, so beside a steep edge they take in its tail.", "The rest of the states lies in shells that aren't named, such as most elements' outer s, or in no orbital, as between the atoms. Most metals' empty p shells aren't projected on, so their neighbours' counts and shares take in part of that weight.", "The d shell of La is wide enough to take in part of the neighbours' states, so its weight in the filled states and at the Fermi level can be too high.", "The f shell of La is empty in the free atom, so its count is mixed in from other states, and its weight in the filled states and at the Fermi level depends much on the projection."], "structure": {"cell": {"a": 5.452, "c": 25.063}, "sites": [["La", "3a", 0, 0, 0], ["La", "6c", 0, 0, 0.1392], ["Rh", "3b", 0, 0, 0.5], ["Rh", "18h", 0.1656, 0.8344, 0.2521], ["Zn", "6c", 0, 0, 0.3343]], "relaxed_in": "r²SCAN", "starting_structure": "a calculated one from the Alexandria database"}, "values": {"filled_shells": {"La 5d": {"electrons_per_atom": 2.2, "centre_eV": -2.7, "lower_mark_eV": -4.9, "upper_mark_eV": -0.9}, "La 4f": {"electrons_per_atom": 0.2, "centre_eV": -1.87, "lower_mark_eV": -3.8, "upper_mark_eV": -0.5}, "Rh 4d": {"electrons_per_atom": 8.4, "centre_eV": -2.41, "lower_mark_eV": -4.2, "upper_mark_eV": -0.8}, "Zn 3d": {"electrons_per_atom": 9.9, "centre_eV": -7.29, "lower_mark_eV": -7.4, "upper_mark_eV": -6.8}}, "states_at_the_fermi_level_per_eV_per_atom": 0.45, "mean_states_per_eV_per_atom_in_ranges_from_the_fermi_level": {"−1.5 to 0 eV": 1.12, "−0.3 to 0 eV": 0.3, "0 to 0.3 eV": 0.68, "0 to 1.5 eV": 0.63}, "shares_at_the_fermi_level_percent": {"Rh 4d": 69, "La 5d": 14, "La 4f": 3, "Zn 3d": 1, "the rest": 14}, "states_at_the_fermi_level_per_eV_per_atom_of_its_element": {"La 5d": 0.26, "La 4f": 0.047, "Rh 4d": 0.53, "Zn 3d": 0.014}}, "ground_state": {"method": "r²SCAN", "program": "our DFT code", "energy_above_hull_meV_per_atom": 0, "magnetic_order": "none"}, "notes_on_the_results": {"notes": ["Within 1.5 eV of the Fermi level the density of states, per eV and atom and averaged over about 0.1 eV, is highest (2.08) at −1.05 eV. Within 1.5 eV of the Fermi level it is lowest (0.29) at −0.15 eV."]}, "run_times": {"this_property": ["Our DFT code, r²SCAN single point with density of states (12 atoms, 8×8×8 k-mesh, 14×14×14 k-mesh for the density of states): 45 s on 16 vCPUs (AMD EPYC)."]}}